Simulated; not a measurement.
{"subject": "A step of wet etching: the Al–O bond of Al(OH)₂(H₂O)–OSi(OH)₃, attacked in water by HF, with 3 further water molecules", "context": "The cluster is a free molecule that stands for one site of a silicate of Al, with no lattice to hold it. A metal starts with at most four neighbours here, fewer than it has in many solids, and so may react far more easily than its film. Its levels include its uptake of water, which is taken to be fast, so they aren't like for like with a nonmetal's. It can take up only the case's own few waters, which it shares with any second metal, so it may still have too few. The etchant is met in dilute HF. Clusters and etchants are crossed systematically, so this needn't be a workable etch, and one step's rate isn't a film's etch rate.", "cluster_smiles": "O[Si](O)(O)[O:2][Al:1]([OH])([OH])<-[OH2]", "etchant_smiles": "[FH:3]", "numbered_atoms": "1 is the centre, 2 leaves it, and 3 or an atom like it attacks. Protons on N, O, S and halogens are free to move, so the names are of the starting forms.", "total_charge": 0, "method": {"search": "A learned potential (OrbMol-v2), with a correction for the solvent that we fitted to DFT, searched at random for the complexes, intermediates and saddles, with protons passing directly or by way of the other molecules. It kept only paths on which the named etchant breaks the named bond, though a water may bind the centre too, and which leave the cluster's other bonds whole. So an attack by another of the molecules, on another bond or on a capping group may be faster. It also left out structures with a further bridge to a metal, which can be much lower. Most of that search ran on a quicker network that we taught to copy the potential, which then refined the lowest. A second search tried more of the waters on each metal, and other ways of sharing them and their protons, at the minima and saddles of the likelier paths, and a third did so again at those that then seemed to decide the barrier. DFT converged those that seemed clearly lower, and ωB97M-V chose among them. B3LYP-D4 binds each of a metal's ligands about 10 kJ/mol more weakly than ωB97M-V. That, and its liking for H₃O⁺, were then allowed for in choosing those forms, the paths and the side wells. All structures are closed shells, so no path by way of radicals, or of the solid's own electrons and holes, was searched.", "structures_and_vibrations": "B3LYP-D4 in PySCF, in a C-PCM continuum of water with SMD's radii (but at least 2 Å for metals), then converged the lowest candidates, followed each saddle downhill to both its ends by relaxations in short steps, and gave the vibrations, by differences of its forces. Its basis is def2-SVP on H to F, and def2-TZVP on heavier atoms without the main groups' f functions, with diffuse functions on N, chalcogens and halogens. Every structure, vibration and energy here is from DFT or beyond. ", "energies": "Final energies are single points by PySCF, in the def2-TZVPD basis with density fitting, in SMD's continuum of water at 25 °C, with SMD18's radii for Br and I and at least 2 Å for each metal. Elements past Kr have def2's scalar-relativistic core potentials, and there is no other relativity, no spin–orbit coupling and no counterpoise correction. The second continuum is C-PCM, with 1.2 times the van der Waals radii (1.32 Å for H, and at least 2.4 Å for metals) and no surface tensions. The values in a vacuum are on the same structures. There most ions with two or more negative charges don't bind their last electrons, which only the basis holds in. CCSD(T) is a composite estimate of its basis limit in a vacuum, with ωB97M-V's solvation energy added: Hartree–Fock in quadruple zeta, MP2's correlation extrapolated from triple and quadruple zeta (both by PySCF), and Psi4's DLPNO-CCSD(T) less its local MP2 in triple zeta, with its normal cut-offs, but for a tight one on pairs and looser ones on triples. The bases are jun-cc-pV(n+d)Z for H, B to F and Al to Cl, cc-pwCVnZ for the d block, and aug-cc-pwCVnZ less its highest diffuse shell for the heavier p block, with core potentials from Cu on. The d block's outer cores and the heavier p block's d shells are correlated, and other cores are frozen. On 14 small reactions of ours, the local approximation was 0.014 eV (0.6% of their mean size) from canonical CCSD(T) on average, and at most 0.04 eV (3%), and bound every complex a little too weakly.", "charges_and_bond_orders": "Charges, Wiberg's bond orders (both in intrinsic atomic orbitals) and frontier levels are ωB97M-V's in SMD. Atoms are numbered by their lines in that point's own structure, and angles are in degrees.", "free_energies": "A free energy adds to each method's energy the zero-point and thermal terms of a rigid rotor and harmonic oscillator, with Grimme's free-rotor entropy for soft modes, at 1 mol/L. Each state is the lowest arrangement that was found for it, with no symmetry number or entropy of conformers, so values are for one bond. Changes of conformer and of hydrogen bonds, the moves of protons away from an intermediate's centre or within the reactants' and products' complexes, and a metal's uptake of water are all taken to be fast.", "barriers_and_rates": "The barrier is the largest rise in free energy along the path, from the separate reactants, their complex, or any intermediate that is reached before that rise's top. B3LYP-D4, with estimated thermal terms, judges which minima off the path are so reached. But where such a minimum seemed deep enough to raise the barrier, and its way in lay within about 30 kJ/mol of that top, ωB97M-V at 25 °C settles it for all methods. Every method's barrier is along the path that is lowest by ωB97M-V, which needn't be its own lowest. Rates are Eyring's, with no tunnelling or recrossing. The continuum is that of pure water at 25 °C at every temperature, which is a rough stand-in for a hot or concentrated bath, and its own entropy is counted in the energy. Bringing molecules together costs a gas's entropy here, so a barrier from the separate reactants probably grows too fast with temperature, by roughly 15 kJ/mol in 100 K, and these rates give no reliable activation energy."}, "known_errors": "These calculations missed their check against measurements, in every method. On 31 measured rates of molecules in water, ωB97M-V's barriers are 13 kJ/mol (17%) off on average, which is over a hundredfold in rate. It orders 49 of 53 clearly different pairs of molecules' rates rightly, but its differences are about as far off as the measured ones are large. Against 19 etch rates of Si, Ge and their compounds, each taken as one site's barrier, it's 27 kJ/mol (30%) off, and orders only 16 of 21 clear pairs rightly, so it doesn't predict selectivities. Its 22 activation energies are 30 kJ/mol (51%) too low on average. No molecule tested an oxidation, fluoride's attack on Si, or any bond of Si or Ge but Si–O, and nothing tested HfO₂, ZrO₂, a low-k film or any III–V compound but AlN. For metals, ωB97M-V's barriers are 15 kJ/mol (29%) too low on average for eight exchanges on dissolved Al and Ga. Against nine etch rates of metals' oxides they are 44 (54%) too low, and order only 8 of 14 clear pairs rightly. In our own tests, three new searches in place of the one, with an earlier and less thorough way of following them up, moved 102 barriers by 4 kJ/mol (6%) on average, 13 of them by over 10, and by at most 26. Converging and vibrating the structures again in a triple-zeta basis on every atom moved 21 smaller cases' barriers by 1.2 kJ/mol (1.4%) on average, and by at most 4. The forces leave out the grid's response. Adding it, on a finer grid, moved 34 structures' free energies by 0.3 kJ/mol on average (0.4% of a typical barrier), and by at most 3.", "separate_reactants": {"about": "The zero of every level is the cluster alone at 1 mol/L, and the etchant together with its waters at 1 mol/L, each in the continuum. Its metal has taken up no more water there, so the other levels include any that it then binds.", "cluster": {"centre": "Al2", "centre's_charge": 1.58, "centre's_neighbours": [{"atoms": "Al2–O5", "group": "O(Si), which leaves", "length_ang": 1.746, "bond_order": 0.56, "charge": -1.08, "hydrogen_bonds_accepted": 0}, {"atoms": "Al2–O1", "group": "OH", "length_ang": 1.735, "bond_order": 0.66, "charge": -0.99, "hydrogen_bonds_accepted": 0, "angle_from_the_leaving_atom": 117}, {"atoms": "Al2–O3", "group": "OH", "length_ang": 1.735, "bond_order": 0.66, "charge": -0.99, "hydrogen_bonds_accepted": 0, "angle_from_the_leaving_atom": 111}, {"atoms": "Al2–O4", "group": "OH₂", "length_ang": 1.889, "bond_order": 0.37, "charge": -0.72, "hydrogen_bonds_accepted": 0, "angle_from_the_leaving_atom": 98}], "highest_filled_eV": -10.998, "lowest_empty_eV": 0.437}, "etchant_with_its_waters": {"molecules": "HF + 3 H₂O", "highest_filled_eV": -11.694}}, "mechanism": "binding first: the metal takes a new group, beside its waters or in place of one, and the bond breaks afterwards", "lowest_path_found": [{"point": "the reactants' complex", "molecules": "AlSiH₁₂O₉⁺ + F⁻ + H₂O", "free_energy_at_25_C_kJ_per_mol": {"ωB97M-V": -17.8, "PBE0-D3(BJ)": -9.6, "r²SCAN-D4": -23.4, "LC-ωPBE-D3(BJ)": -15.3, "CCSD(T)": -8.4, "ωB97M-V in C-PCM": -18.8}, "energy_without_thermal_terms_by_ωB97M-V_kJ_per_mol": -95.1, "centre": "Al6", "centre's_charge": 1.46, "centre's_neighbours": [{"atoms": "Al6–O5", "group": "O(Si), which leaves", "length_ang": 1.802, "bond_order": 0.5, "charge": -1.08, "hydrogen_bonds_accepted": 0}, {"atoms": "Al6–O7", "group": "OH", "length_ang": 1.796, "bond_order": 0.57, "charge": -1.01, "hydrogen_bonds_accepted": 0, "angle_from_the_leaving_atom": 176}, {"atoms": "Al6–O9", "group": "OH₂", "length_ang": 2.013, "bond_order": 0.32, "charge": -0.7, "hydrogen_bonds_accepted": 0, "angle_from_the_leaving_atom": 89}, {"atoms": "Al6–O11", "group": "OH₂", "length_ang": 1.953, "bond_order": 0.34, "charge": -0.72, "hydrogen_bonds_accepted": 0, "angle_from_the_leaving_atom": 89}, {"atoms": "Al6–O12", "group": "OH₂", "length_ang": 2.019, "bond_order": 0.3, "charge": -0.69, "hydrogen_bonds_accepted": 0, "angle_from_the_leaving_atom": 86}, {"atoms": "Al6–O13", "group": "OH₂", "length_ang": 1.957, "bond_order": 0.35, "charge": -0.73, "hydrogen_bonds_accepted": 0, "angle_from_the_leaving_atom": 91}]}, {"point": "saddle 1", "what": "Between the two ends of its descents, Al6–F10 forms and H21 moves from F10 to O11.", "unstable_mode_per_cm": "88i", "that_mode_mostly_changes": ["Al6–F10"], "free_energy_at_25_C_kJ_per_mol": {"ωB97M-V": 13.0, "PBE0-D3(BJ)": 11.3, "r²SCAN-D4": 4.5, "LC-ωPBE-D3(BJ)": 16.5, "CCSD(T)": 20.3, "ωB97M-V in C-PCM": 8.3}, "energy_without_thermal_terms_by_ωB97M-V_kJ_per_mol": -59.3, "centre": "Al6", "centre's_charge": 1.52, "centre's_neighbours": [{"atoms": "Al6–O5", "group": "O(Si), which leaves", "length_ang": 1.744, "bond_order": 0.57, "charge": -1.07, "hydrogen_bonds_accepted": 0}, {"atoms": "Al6–O7", "group": "OH", "length_ang": 1.738, "bond_order": 0.66, "charge": -0.99, "hydrogen_bonds_accepted": 0, "angle_from_the_leaving_atom": 117}, {"atoms": "Al6–O8", "group": "OH", "length_ang": 1.76, "bond_order": 0.58, "charge": -0.94, "hydrogen_bonds_accepted": 1, "angle_from_the_leaving_atom": 113}, {"atoms": "Al6–O9", "group": "OH₂", "length_ang": 1.893, "bond_order": 0.38, "charge": -0.73, "hydrogen_bonds_accepted": 0, "angle_from_the_leaving_atom": 103}, {"atoms": "Al6–F10", "group": "FH", "length_ang": 2.625, "bond_order": 0.12, "charge": -0.54, "hydrogen_bonds_accepted": 0, "angle_from_the_leaving_atom": 81}], "other_changing_bonds": [{"atoms": "F10–H21", "length_ang": 1.023, "bond_order": 0.54}, {"atoms": "O11–H21", "length_ang": 1.401, "bond_order": 0.27}]}, {"point": "intermediate 1", "what": "an intermediate with the bond whole, and a new group other than water on the metal", "molecules": "AlSiH₈O₇F + 3 H₂O", "free_energy_at_25_C_kJ_per_mol": {"ωB97M-V": -49.5, "PBE0-D3(BJ)": -47.6, "r²SCAN-D4": -55.2, "LC-ωPBE-D3(BJ)": -43.9, "CCSD(T)": -47.4, "ωB97M-V in C-PCM": -57.6}, "energy_without_thermal_terms_by_ωB97M-V_kJ_per_mol": -131.3, "centre": "Al6", "centre's_charge": 1.53, "centre's_neighbours": [{"atoms": "Al6–O5", "group": "O(Si), which leaves", "length_ang": 1.759, "bond_order": 0.55, "charge": -1.07, "hydrogen_bonds_accepted": 0}, {"atoms": "Al6–O7", "group": "OH", "length_ang": 1.782, "bond_order": 0.56, "charge": -0.94, "hydrogen_bonds_accepted": 1, "angle_from_the_leaving_atom": 119}, {"atoms": "Al6–O8", "group": "OH₂", "length_ang": 1.99, "bond_order": 0.33, "charge": -0.71, "hydrogen_bonds_accepted": 0, "angle_from_the_leaving_atom": 90}, {"atoms": "Al6–O9", "group": "OH₂", "length_ang": 1.992, "bond_order": 0.33, "charge": -0.72, "hydrogen_bonds_accepted": 0, "angle_from_the_leaving_atom": 94}, {"atoms": "Al6–F10", "group": "F", "length_ang": 1.722, "bond_order": 0.53, "charge": -0.67, "hydrogen_bonds_accepted": 0, "angle_from_the_leaving_atom": 119}]}, {"point": "saddle 2", "what": "Between the two ends of its descents, H25 moves from O12 to O5.", "unstable_mode_per_cm": "588i", "that_mode_mostly_changes": ["O12–H25", "O5–H25"], "free_energy_at_25_C_kJ_per_mol": {"ωB97M-V": -20.2, "PBE0-D3(BJ)": -23.1, "r²SCAN-D4": -34.1, "LC-ωPBE-D3(BJ)": -18.6, "CCSD(T)": -17.3, "ωB97M-V in C-PCM": -24.5}, "energy_without_thermal_terms_by_ωB97M-V_kJ_per_mol": -78.5, "centre": "Al6", "centre's_charge": 1.52, "centre's_neighbours": [{"atoms": "Al6–O5", "group": "OH(Si), which leaves", "length_ang": 1.913, "bond_order": 0.39, "charge": -0.94, "hydrogen_bonds_accepted": 0}, {"atoms": "Al6–O7", "group": "OH", "length_ang": 1.771, "bond_order": 0.57, "charge": -0.93, "hydrogen_bonds_accepted": 1, "angle_from_the_leaving_atom": 92}, {"atoms": "Al6–O8", "group": "OH", "length_ang": 1.775, "bond_order": 0.58, "charge": -0.93, "hydrogen_bonds_accepted": 1, "angle_from_the_leaving_atom": 93}, {"atoms": "Al6–O9", "group": "OH₂", "length_ang": 2.084, "bond_order": 0.29, "charge": -0.69, "hydrogen_bonds_accepted": 0, "angle_from_the_leaving_atom": 176}, {"atoms": "Al6–F10", "group": "F", "length_ang": 1.742, "bond_order": 0.49, "charge": -0.64, "hydrogen_bonds_accepted": 1, "angle_from_the_leaving_atom": 93}], "other_changing_bonds": [{"atoms": "O5–H25", "length_ang": 1.191, "bond_order": 0.42}, {"atoms": "O12–H25", "length_ang": 1.231, "bond_order": 0.4}], "other_imaginary_modes_counted_as_real_per_cm": ["10i"]}, {"point": "intermediate 2", "what": "an intermediate with the bond whole, and a new group other than water on the metal", "molecules": "AlSiH₈O₇F + 3 H₂O", "free_energy_at_25_C_kJ_per_mol": {"ωB97M-V": -24.2, "PBE0-D3(BJ)": -24.5, "r²SCAN-D4": -33.0, "LC-ωPBE-D3(BJ)": -21.3, "CCSD(T)": -22.6, "ωB97M-V in C-PCM": -30.2}, "energy_without_thermal_terms_by_ωB97M-V_kJ_per_mol": -94.4, "centre": "Al6", "centre's_charge": 1.54, "centre's_neighbours": [{"atoms": "Al6–O5", "group": "OH(Si), which leaves", "length_ang": 1.969, "bond_order": 0.34, "charge": -0.87, "hydrogen_bonds_accepted": 0}, {"atoms": "Al6–O7", "group": "OH", "length_ang": 1.768, "bond_order": 0.57, "charge": -0.93, "hydrogen_bonds_accepted": 1, "angle_from_the_leaving_atom": 90}, {"atoms": "Al6–O8", "group": "OH", "length_ang": 1.784, "bond_order": 0.54, "charge": -0.9, "hydrogen_bonds_accepted": 2, "angle_from_the_leaving_atom": 91}, {"atoms": "Al6–O9", "group": "OH₂", "length_ang": 2.032, "bond_order": 0.31, "charge": -0.69, "hydrogen_bonds_accepted": 0, "angle_from_the_leaving_atom": 176}, {"atoms": "Al6–F10", "group": "F", "length_ang": 1.718, "bond_order": 0.53, "charge": -0.67, "hydrogen_bonds_accepted": 0, "angle_from_the_leaving_atom": 91}]}, {"point": "saddle 3", "what": "Between the two ends of its descents, Al6–O5 breaks.", "unstable_mode_per_cm": "97i", "that_mode_mostly_changes": ["O5–Al6"], "free_energy_at_25_C_kJ_per_mol": {"ωB97M-V": -4.0, "PBE0-D3(BJ)": -4.8, "r²SCAN-D4": -11.6, "LC-ωPBE-D3(BJ)": 0.1, "CCSD(T)": 1.7, "ωB97M-V in C-PCM": -8.9}, "energy_without_thermal_terms_by_ωB97M-V_kJ_per_mol": -79.3, "centre": "Al6", "centre's_charge": 1.56, "centre's_neighbours": [{"atoms": "Al6–O5", "group": "OH(Si), which leaves", "length_ang": 2.518, "bond_order": 0.15, "charge": -0.9, "hydrogen_bonds_accepted": 0}, {"atoms": "Al6–O7", "group": "OH", "length_ang": 1.776, "bond_order": 0.55, "charge": -0.9, "hydrogen_bonds_accepted": 2, "angle_from_the_leaving_atom": 80}, {"atoms": "Al6–O8", "group": "OH₂", "length_ang": 1.846, "bond_order": 0.41, "charge": -0.73, "hydrogen_bonds_accepted": 0, "angle_from_the_leaving_atom": 77}, {"atoms": "Al6–O9", "group": "OH", "length_ang": 1.756, "bond_order": 0.61, "charge": -0.94, "hydrogen_bonds_accepted": 1, "angle_from_the_leaving_atom": 79}, {"atoms": "Al6–F10", "group": "F", "length_ang": 1.726, "bond_order": 0.53, "charge": -0.67, "hydrogen_bonds_accepted": 0, "angle_from_the_leaving_atom": 173}]}, {"point": "the products' complex", "molecules": "AlH₆O₄F + SiH₄O₄ + 2 H₂O", "free_energy_at_25_C_kJ_per_mol": {"ωB97M-V": -34.1, "PBE0-D3(BJ)": -35.0, "r²SCAN-D4": -43.2, "LC-ωPBE-D3(BJ)": -31.2, "CCSD(T)": -31.4, "ωB97M-V in C-PCM": -39.9}, "energy_without_thermal_terms_by_ωB97M-V_kJ_per_mol": -107.9, "centre": "Al6", "centre's_charge": 1.54, "centre's_neighbours": [{"atoms": "Al6–O5", "group": "OH(Si), which leaves", "length_ang": 3.625, "bond_order": 0, "charge": -0.92, "hydrogen_bonds_accepted": 1}, {"atoms": "Al6–O7", "group": "OH", "length_ang": 1.788, "bond_order": 0.54, "charge": -0.93, "hydrogen_bonds_accepted": 1}, {"atoms": "Al6–O8", "group": "OH", "length_ang": 1.782, "bond_order": 0.55, "charge": -0.94, "hydrogen_bonds_accepted": 1}, {"atoms": "Al6–O9", "group": "OH₂", "length_ang": 1.978, "bond_order": 0.34, "charge": -0.72, "hydrogen_bonds_accepted": 0}, {"atoms": "Al6–F10", "group": "F", "length_ang": 1.725, "bond_order": 0.53, "charge": -0.67, "hydrogen_bonds_accepted": 0}, {"atoms": "Al6–O12", "group": "OH₂", "length_ang": 1.968, "bond_order": 0.34, "charge": -0.72, "hydrogen_bonds_accepted": 0}]}], "barrier": {"at_25_C_kJ_per_mol": {"ωB97M-V": 45.5, "PBE0-D3(BJ)": 42.9, "r²SCAN-D4": 43.6, "LC-ωPBE-D3(BJ)": 44.0, "CCSD(T)": 49.1, "ωB97M-V in C-PCM": 48.6}, "range_over_the_methods_kJ_per_mol": 6.2, "that_range_as_percent_of_ωB97M-V's_barrier": 14, "by_ωB97M-V_it_runs": "from intermediate 1 to saddle 3", "its_parts_by_ωB97M-V_kJ_per_mol": {"energy_in_a_vacuum": 62.8, "the_continuum": -10.7, "zero_point_energy": -6.4, "thermal_enthalpy": -1.2, "minus_T_times_entropy": 1.1}, "the_same_rise_by_the_structures'_B3LYP-D4_kJ_per_mol": 49.0}, "rates": [{"celsius": 25, "barrier_by_ωB97M-V_kJ_per_mol": 45.5, "log10_of_the_rate_per_second_with_1_mol_per_L_of_etchant": {"ωB97M-V": 4.8, "PBE0-D3(BJ)": 5.3, "r²SCAN-D4": 5.2, "LC-ωPBE-D3(BJ)": 5.1, "CCSD(T)": 4.2, "ωB97M-V in C-PCM": 4.3}}, {"celsius": 80, "barrier_by_ωB97M-V_kJ_per_mol": 46.0, "log10_of_the_rate_per_second_with_1_mol_per_L_of_etchant": {"ωB97M-V": 6.1, "PBE0-D3(BJ)": 6.5, "r²SCAN-D4": 6.4, "LC-ωPBE-D3(BJ)": 6.3, "CCSD(T)": 5.5, "ωB97M-V in C-PCM": 5.6}}], "net_reaction": {"about": "That bond's reaction with the neutral reagent, between separate molecules in the continuum with no explicit water, each at 1 mol/L but for water, which is pure. Against eight measured equilibria, ωB97M-V's net reactions are 28 kJ/mol (109%) too favourable for the four in which HF replaces a borate's OH, and 6 (47%) off on average for the rest. Against the NBS tables (Wagman et al., J. Phys. Chem. Ref. Data 11, Suppl. 2, 1982), ωB97M-V in SMD hydrates a lone HF 14 kJ/mol (43%) too weakly, and a water 4 kJ/mol (16%) too strongly, which by itself makes the side with HF too high.", "smiles": "F + [OH][Al]([OH])(<-[OH2])[O][Si](O)(O)O >> O[Si](O)(O)O + [OH][Al]([OH])(<-[OH2])[F]", "free_energy_at_25_C_kJ_per_mol": {"ωB97M-V": -40.3, "PBE0-D3(BJ)": -37.3, "r²SCAN-D4": -40.5, "LC-ωPBE-D3(BJ)": -38.7, "CCSD(T)": -40.1, "ωB97M-V in C-PCM": -31.5}, "energy_without_thermal_terms_by_ωB97M-V_kJ_per_mol": -26.8}, "starts_in_the_search": 11029, "series": ["M(OH)₂(H₂O)–OSi(OH)₃, in which what changes is the element M", "Al(OH)₂(H₂O)–OSi(OH)₃ with each etchant"], "structures_ang": {"the separate cluster": ["O 0.134 1.216 2.750", "Al 0.740 0.417 1.334", "O 2.472 0.324 1.316", "O 0.028 -1.332 1.302", "O 0.112 0.955 -0.204", "Si -0.574 0.390 -1.535", "O 0.335 0.539 -2.889", "O -0.872 -1.205 -1.175", "O -1.940 1.174 -1.977", "H -0.822 1.285 2.871", "H 2.945 0.291 2.158", "H -0.344 -1.583 0.410", "H 0.518 -2.089 1.665", "H 1.223 0.153 -2.888", "H -1.303 -1.795 -1.811", "H -2.653 1.261 -1.327"], "the reactants' complex": ["O -0.543 2.420 1.578", "Si 0.756 1.459 1.352", "O 1.469 1.437 2.839", "O 1.820 2.121 0.250", "O 0.414 0.024 0.760", "Al 0.267 -0.918 -0.770", "O 0.166 -1.946 -2.239", "O -3.011 -0.568 1.272", "O 1.801 0.133 -1.541", "F -2.468 1.653 0.052", "O -1.173 -1.964 0.032", "O 1.612 -2.190 0.036", "O -0.983 0.393 -1.510", "H -1.332 2.196 1.003", "H 2.338 1.015 2.908", "H 2.125 3.035 0.344", "H 0.949 -1.981 -2.802", "H -2.805 -0.461 2.213", "H 1.956 0.985 -1.059", "H 1.740 0.348 -2.485", "H -2.859 0.330 0.862", "H -1.626 -2.572 -0.573", "H -1.887 -1.458 0.538", "H 2.170 -2.699 -0.573", "H 2.203 -1.811 0.708", "H -1.479 0.107 -2.291", "H -1.621 0.912 -0.904"], "saddle 1": ["O 0.355 -3.074 0.780", "Si -0.181 -1.773 -0.063", "O 1.126 -1.401 -0.996", "O -1.487 -2.164 -1.005", "O -0.660 -0.548 0.839", "Al -0.338 1.090 1.342", "O -1.278 1.724 2.660", "O 0.204 2.110 0.014", "O 1.309 0.922 2.259", "F -2.628 1.461 0.112", "O -2.312 0.312 -1.998", "O 0.347 0.853 -2.300", "O 3.037 -0.224 0.694", "H -0.219 -3.445 1.467", "H 0.976 -0.629 -1.601", "H -1.412 -2.918 -1.609", "H -2.215 1.889 2.488", "H 0.905 2.747 0.208", "H 2.043 0.466 1.721", "H 1.304 0.526 3.146", "H -2.509 0.980 -0.782", "H -1.407 0.582 -2.297", "H -2.200 -0.636 -1.758", "H 0.369 1.431 -1.479", "H 0.814 1.334 -2.999", "H 3.592 -0.906 1.103", "H 2.464 -0.705 0.051"], "intermediate 1": ["O -0.870 -2.479 -2.153", "Si -0.940 -1.082 -1.297", "O -1.403 -1.485 0.246", "O -2.086 -0.127 -1.990", "O 0.502 -0.399 -1.294", "Al 1.689 0.508 -0.366", "O 1.283 1.006 1.296", "O 0.928 2.209 -1.065", "O 2.572 -1.130 0.344", "F 3.183 0.920 -1.117", "O -1.346 0.878 1.624", "O 0.775 -2.720 1.452", "O -1.713 2.274 -0.654", "H 3.097 -1.642 -0.291", "H 1.350 3.027 -0.759", "H -1.745 1.924 0.273", "H -0.066 -2.339 1.102", "H -0.055 2.332 -0.933", "H -1.689 -2.973 -2.303", "H -1.635 1.056 2.531", "H 1.941 -1.777 0.786", "H 1.688 0.479 1.998", "H -0.345 0.964 1.612", "H -2.110 0.794 -1.644", "H -1.509 -0.710 0.852", "H -2.221 3.100 -0.661", "H 0.726 -2.608 2.414"], "saddle 2": ["O 1.697 1.803 -2.513", "Si 1.694 1.621 -0.885", "O 3.125 1.119 -0.299", "O 1.315 3.144 -0.411", "O 0.547 0.541 -0.412", "Al 0.520 -1.027 0.683", "O 2.277 -0.985 0.912", "O -0.601 -0.300 1.851", "O 0.518 -2.816 1.752", "F -0.183 -2.001 -0.578", "O -2.654 1.263 1.233", "O -1.671 1.096 -1.210", "O -2.323 -1.349 -2.063", "H 1.899 1.029 -3.058", "H 3.017 0.267 0.228", "H 1.287 3.333 0.538", "H 2.729 -1.701 1.376", "H -0.844 -0.852 2.605", "H -0.320 -3.307 1.767", "H 0.817 -2.781 2.677", "H -2.022 0.249 -1.608", "H -2.529 2.133 1.642", "H -1.878 0.707 1.541", "H -2.174 1.235 -0.352", "H -0.540 0.811 -0.817", "H -1.535 -1.708 -1.596", "H -2.168 -1.524 -3.004"], "intermediate 2": ["O 0.710 3.596 0.249", "Si 1.120 2.055 -0.104", "O 1.105 2.017 -1.726", "O 2.521 1.607 0.581", "O -0.023 0.990 0.502", "Al 0.074 -0.835 1.236", "O 1.708 -0.498 1.821", "O -0.192 -1.540 -0.382", "O 0.145 -2.662 2.121", "F -1.329 -0.545 2.185", "O 1.015 -0.512 -2.560", "O -2.431 1.535 -0.189", "O -2.506 -0.763 -1.574", "H 0.795 3.897 1.167", "H 1.108 1.102 -2.128", "H 2.415 0.771 1.134", "H 2.224 -1.191 2.253", "H -0.164 -2.506 -0.426", "H 0.837 -3.283 1.836", "H -0.682 -3.173 2.136", "H -2.479 2.297 -0.787", "H 0.603 -0.940 -1.759", "H 1.898 -0.905 -2.633", "H -2.593 0.733 -0.758", "H -0.989 1.238 0.254", "H -1.680 -1.106 -1.140", "H -3.208 -1.378 -1.312"], "saddle 3": ["O 3.422 -0.353 0.915", "Si 2.367 -1.128 -0.055", "O 1.446 -2.261 0.691", "O 3.268 -1.867 -1.200", "O 1.347 0.045 -0.609", "Al 0.113 1.185 1.266", "O -0.454 -0.484 1.482", "O -0.533 2.029 -0.244", "O 1.776 1.588 1.661", "F -0.853 2.065 2.393", "O -2.957 1.509 -0.808", "O -0.437 -0.807 -2.377", "O -2.291 -1.074 -0.400", "H 2.985 0.446 1.325", "H 0.653 -1.824 1.096", "H 2.888 -2.620 -1.678", "H -0.882 -0.639 2.337", "H -0.024 1.944 -1.068", "H 1.903 2.106 2.467", "H -2.810 -1.866 -0.196", "H -3.580 1.861 -0.153", "H -2.919 0.532 -0.648", "H -1.204 -0.959 -1.773", "H 0.678 -0.243 -1.298", "H -1.531 1.884 -0.476", "H -0.728 -0.119 -2.995", "H -1.643 -0.949 0.347"], "the products' complex": ["O -2.026 -1.960 0.066", "Si -1.686 -0.828 -1.094", "O -2.611 -1.047 -2.425", "O -1.985 0.600 -0.388", "O -0.157 -0.983 -1.641", "Al 1.515 0.873 0.986", "O 1.569 -0.769 0.280", "O 0.060 1.850 0.663", "O 2.384 1.628 -0.623", "F 2.863 1.420 1.913", "O 1.009 1.208 -2.834", "O 0.686 0.270 2.666", "O -1.492 -1.190 2.659", "H -1.901 -2.898 -0.142", "H -3.575 -1.008 -2.341", "H -1.217 1.087 0.053", "H 1.366 -1.487 0.895", "H 0.178 2.564 0.022", "H 3.317 1.397 -0.758", "H -1.717 -1.498 1.749", "H 1.280 -0.155 3.304", "H 0.545 0.381 -2.564", "H 1.531 0.970 -3.615", "H -0.158 -0.282 2.645", "H 0.562 -0.955 -0.920", "H 1.918 1.483 -1.503", "H -2.259 -0.672 2.948"]}, "run_times": ["search by a learned potential (OrbMol-v2) plus a model of solvation (27 atoms): 1,062 s on 32 vCPUs (Intel Xeon).", "convergence of saddles, with the descents to their ends, by B3LYP-D4 in C-PCM water, in PySCF, 4 runs (27 atoms): 553 to 886 s each on 8 vCPUs (AMD EPYC, Intel Xeon).", "relaxation of the lowest candidates by B3LYP-D4 in C-PCM water, in PySCF, 8 runs (16 to 27 atoms): 69 to 468 s each on 8 vCPUs (AMD EPYC, Intel Xeon).", "search by a learned potential (OrbMol-v2) plus a model of solvation, 5 runs (11 to 27 atoms): 125 to 1,774 s each on 16 vCPUs (AMD EPYC).", "vibrations by B3LYP-D4 in C-PCM water, in PySCF, 11 runs (27 atoms): 400 to 782 s each on 32 vCPUs (AMD EPYC, Intel Xeon).", "def2-TZVPD single points in PySCF, in four functionals in SMD water, and in ωB97M-V also in C-PCM and a vacuum, 11 runs (27 atoms): 537 to 874 s each on 8 vCPUs (AMD EPYC, Intel Xeon).", "vibrations by B3LYP-D4 in C-PCM water, in PySCF (16 atoms): 237 s on 16 vCPUs (AMD EPYC).", "relaxation of the lowest candidates by B3LYP-D4 in C-PCM water, in PySCF, 8 runs (2 to 11 atoms): 12 to 117 s each on 4 vCPUs (AMD EPYC, Intel Xeon).", "vibrations by B3LYP-D4 in C-PCM water, in PySCF, 5 runs (2 to 11 atoms): 7 to 117 s each on 4 vCPUs (AMD EPYC, Intel Xeon).", "def2-TZVPD single points in PySCF, in four functionals in SMD water, and in ωB97M-V also in C-PCM and a vacuum, 6 runs (2 to 16 atoms): 11 to 324 s each on 4 vCPUs (AMD EPYC, Intel Xeon).", "search by a learned potential (OrbMol-v2) plus a model of solvation, 3 runs (2 to 9 atoms): 11 to 208 s each on 4 vCPUs (AMD EPYC)."]}